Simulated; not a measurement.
{"formula": "PbHgF6", "space_group": "R-3", "property": "refractive index and optical absorption", "method": {"name": "r²SCAN by independent particles, moved to HSE06's gap, without excitons, local fields, phonons or spin–orbit coupling", "program": "dft", "known_error": "In our tests on 54 crystals with direct gaps over 1.2 eV, it missed the refractive index measured below the gap by 3% on average, while Abbe numbers were about a quarter too high, and absorption near the edge was often only half the measured."}, "notes": ["If p, d or f levels of Pb and Hg form a band edge, spin–orbit coupling mixes them, which can brighten a weak or forbidden transition, though not one that parity forbids, and can shrink the spread between polarisations.", "The onsets share the error of HSE06's gap. In our tests on 150 semiconductors to which it gave 1 to 4 eV, HSE06 missed the measured gap by 0.3 eV on average, and was up to about 1 eV too narrow in ionic ones.", "The remaining notes are on the crystal's structure and ground state.", "The gap of a halide in r²SCAN is typically 25 to 35% too narrow, by our tests.", "With spin–orbit coupling a gap in r²SCAN is usually too narrow, so it needn't be nearer the real one than the gap without."], "caution": "Some of these results are doubtful; see the notes after them.", "structure": {"cell": {"a": 5.298, "c": 15.793}, "sites": [["Pb", "3a", 0, 0, 0], ["Hg", "3b", 0, 0, 0.5], ["F", "18f", 0.0002, 0.3171, 0.9223]], "relaxed_in": "r²SCAN", "starting_structure": "a calculated one from the Materials Project"}, "values": {"refractive_index_at_long_wavelengths": 1.66, "electronic_permittivity": 2.75, "refractive_index_at_589_nm": 1.7, "refractive_index_at_589_nm_by_polarisation": {"across c": 1.68, "along c": 1.72}, "birefringence_at_long_wavelengths": 0.03, "birefringence_at_589_nm": 0.034, "abbe_number": 23, "onset_of_direct_absorption_at_1_per_μm_eV": 3.68, "onset_above_band_gap_eV": 0.6, "onset_of_direct_absorption_at_10_per_μm_eV": 4.66, "direct_absorption_at_589_nm_per_μm": 0, "efficiency_of_an_ideal_solar_cell_0.5_μm_thick_by_direct_absorption_percent": 1.1}, "ground_state": {"method": "r²SCAN", "program": "dft", "energy_above_hull_meV_per_atom": 0, "magnetic_order": "none"}, "notes_on_the_results": {"notes": ["Every transition is moved up by 1.19 eV, which makes the least direct gap 3.09 eV, as in HSE06. That is also its band gap, to within 0.02 eV.", "The transition across r²SCAN's least direct gap, at Γ, is forbidden or nearly so: its Kane energy 2|p|²/m is under 0.01 eV. The first transition at that point whose mean Kane energy is 1 eV or more lies 1.32 eV higher.", "Direct absorption that is under 1 per μm, but can still matter in a thick piece, begins at the least direct gap of 3.09 eV.", "Some polarisation reaches 1 per μm at 3.62 eV, and at 3.73 eV all of them do, a spread of 0.11 eV. By axis, it is first reached at 3.73 eV across c and 3.62 eV along c.", "Up to 10 eV, the mean ε₂, smoothed by 0.1 eV, has peaks of 2.7 at 5.3 eV, 2.1 at 6.7 eV and 1.9 at 7.8 eV.", "Sunlight (AM1.5G) offers 1.4 mA/cm² above the band gap of 3.08 eV, of which a film 500 nm thick on a mirror, with no reflection at its front, absorbs 0.4. With only the radiative loss of a perfect absorber with that gap, a film's efficiency would be 1.1%.", "Spin–orbit coupling, which is left out, narrows the least direct gap by 0.11 eV, and may move the onsets by as much."]}, "run_times": {"this_property": ["HSE06 single point with band energies (8 atoms, 81 k-points, bands at 3 k-points): 12 s on 16 vCPUs (Intel Xeon).", "r²SCAN single point with independent-particle optics (8 atoms, 162 k-points, 81-point k-mesh for the optics, 65 bands, k·p interpolation between the k-points): 31 s on 4 vCPUs (Intel Xeon).", "r²SCAN single point with independent-particle optics (8 atoms, 162 k-points, 1 k-point for the optics, 13 empty bands): 10 s on 4 vCPUs (Intel Xeon).", "Together these used 5.9 vCPU-minutes."]}}